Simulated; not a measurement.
{"formula": "IrAs3", "space_group": "Im-3", "property": "point defect", "of": {"defect": "Sn on As's site"}, "method": {"name": "DD-RSH-CAM supercell at one k-point, with the atoms held where r²SCAN left them after a search in PBEsol, and corrected for its size", "program": "VASP 6.6.1, with our DFT code for the band gap and the permittivities, and pydefect 0.10.1 for the correction", "known_error": "Four deep acceptors' levels were 0.4 to 1.2 eV deeper than measured."}, "notes": ["Those differ slightly, which adds to the error of any difference between the runs, and can by itself fail a check.", "Charges from +1 to −1 were calculated, in a supercell of 64 atoms whose images lie 12.0 Å apart. There, at one mean-value k-point, away from Γ, VASP relaxed eight defect structures with PBEsol, and then, with r²SCAN, the best at each charge that the defect held. A relaxation stops, often at its first step in the second functional, once it is predicted to gain under 4 meV more in the first or 8 meV in the second, and that gain is counted. One that runs out of steps may have up to 50 meV left. The size correction (after Kumagai and Oba) uses a static permittivity of 18.9, from our DFT code's perturbation theory with r²SCAN. That functional gives this crystal a direct gap of only 0.39 eV, so the permittivity is a rough one, from a coarse k-mesh that avoids the points of high symmetry.", "This method can miss carriers that trap themselves on low-spin Co in its oxides, so it may miss one on Ir here, and a shallow level may in truth be deep.", "Only the nearest neighbours are listed, so longer bonds may be left out.", "A shallow level's depth isn't the hybrid's own, since the model takes its mass and permittivity from the study in r²SCAN."], "caution": "Some of these results are doubtful; see the notes after them.", "values": {"host_band_gap_eV": 0.51, "stable_charges": [0, -1], "transition_levels": [{"charges": "0/-1", "above_valence_band_eV": 0.0, "below_conduction_band_eV": 0.51, "kind": "shallow acceptor"}]}, "structure": {"cell": {"a": 8.514}, "sites": [["Ir", "8c", 0.25, 0.25, 0.25], ["As", "24g", 0, 0.1451, 0.3479]], "relaxed_in": "r²SCAN", "starting_structure": "a measured one from the Crystallography Open Database"}, "ground_state": {"method": "r²SCAN", "program": "our DFT code", "energy_above_hull_meV_per_atom": 0, "magnetic_order": "none"}, "notes_on_the_results": {"notes": ["VASP then ran DD-RSH-CAM on two of the defect's structures and on the perfect cell, with the atoms held. Those are the states that were stable in r²SCAN or might become so, and the hybrid hasn't tested any other charge. The valence-band top is the perfect cell's highest level, moved by r²SCAN's step from its k-point to the true top, and the gap of 0.5 eV is DD-RSH-CAM's by our DFT code. These values leave out spin–orbit coupling, which widens the ground state's gap by 0.03 eV. DD-RSH-CAM's share of exact exchange falls from 100% at short range to 6% at long range, which is the inverse of the crystal's electronic permittivity, and is half way between at 0.4 Å. Where a band edge is made of d levels whose shell isn't full, DD-RSH-CAM's gap can be far too wide: by 1 to 3 eV in the monoxides from MnO to NiO (Liu et al., 2020, J. Phys.: Condens. Matter 32, 015502). In our tests it is 0.7 eV too wide in TiO₂, whose shell is empty, and in LiCoO₂, whose cobalt has no moment, it is 6.5 eV where HSE06 gives 4.2.", "As the Fermi level rises through the gap, the defect's charge goes from 0 to −1. (0/−1) is shallow: no deeper state of its hole was found, and a hydrogen-like model with a calculated band mass of 0.089 free-electron masses binds it by under 0.01 eV. No positive state was found to be stable in the gap.", "Counting from the valence-band top, the study from r²SCAN's energies, in HSE06's gap of 0.8 eV, has (0/−1) shallow, under 0.01 eV from the valence-band top by a hydrogen-like model.", "At a charge of −1, it has 2 As at 2.55 to 2.68 Å and 2 Ir at 2.56 Å, where As had 2 Ir at 2.45 Å and 2 As at 2.47 to 2.59 Å.", "In DD-RSH-CAM some of the charge is in a band at a charge of 0, so that state is left out.", "These further numbers aren't settled. A state at a charge of 0 isn't counted, since some of the charge is in a band. If it is counted, then by DD-RSH-CAM's own states, at 0 and −1, (0/−1) lies 0.72 eV inside the valence band. The energy of so spread a hole depends on the cell. At its one k-point, the perfect crystal's highest filled level lies 1.03 eV below the valence-band top, and the hole gains up to 0.11 eV by exchange with itself.", "The remaining notes are on the crystal's structure and ground state.", "In r²SCAN, a gap as narrow as this crystal's is often half the real one, or less."]}, "run_times": {"this_property": ["Our DFT code, r²SCAN DFPT permittivity and Born charges with their ground state (16 atoms, 5×5×5 k-mesh, 9×9×9 k-mesh for the density and further k-points of its own for the field's response): 80 s on 16 vCPUs (AMD EPYC).", "Our DFT code, RPA@r²SCAN dielectric matrix at one q-point with its ground state (16 atoms, 2 k-points, 1,287 empty bands, 150 eV screening cutoff): 42 s on 16 vCPUs (AMD EPYC).", "Our DFT code, DD-RSH-CAM single point (16 atoms, 4×4×4 k-mesh): 76 s on 16 vCPUs (AMD EPYC).", "Our DFT code, r²SCAN single point (16 atoms, 3×3×3 k-mesh): 6 s on 4 vCPUs (AMD EPYC).", "Our DFT code, HSE06 single point (16 atoms, 4×4×4 k-mesh): 39 s on 16 vCPUs (AMD EPYC).", "Our DFT code, r²SCAN single point with band energies (16 atoms, 4×4×4 k-mesh, bands at 4 k-points): 13 s on 4 vCPUs (AMD EPYC).", "Our DFT code, r²SCAN DFPT permittivity and Born charges with their ground state (16 atoms, 3×3×3 k-mesh): 4.1 min on 16 vCPUs (AMD EPYC).", "Our DFT code, r²SCAN DFPT Γ-point phonons with their ground state (16 atoms, 3×3×3 k-mesh): 8.6 min on 16 vCPUs (AMD EPYC).", "pydefect, finite-size charge corrections, 8 runs: 2 s each on 4 vCPUs (Intel Xeon), summing to 16 s.", "Its runs, timed or not, include those on the perfect crystal, and the semilocal search for the defect's structures."]}}